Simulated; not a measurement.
{"formula": "Rb2AgInAs2", "space_group": "Ibam", "property": "orbital make-up of the electronic states", "method": {"name": "r²SCAN+rVV10, with Löwdin's projections of the states", "program": "our DFT code", "known_error": "In our tests on 61 crystals, our DFT code and VASP agreed within 0.05 eV on a centre and 1 point on a share nine times in ten, but another choice of orbitals often changes a share by 10 to 60% of itself, and typically moves a centre by 0.1 eV, or by 0.3 for an early metal's d and 0.7 for a metal's p."}, "notes": ["Our DFT code projects the states on free atoms' orbitals, made orthogonal by Löwdin's method, and our own script averages over energy, so counts and shares are approximate.", "A shell's centre is the mean energy of the middle 80% of its filled states, over all its element's atoms, and its marks are the means around their 10% and 90% points. Its count includes its share of the bonds, so a formally empty shell has one too.", "Energies are from the valence-band top, and states are counted down to −12 eV, or −17 for Rb 4p, In 5s, In 5p, As 4s and As 4p. A shell may have gaps between its marks, so its centre is a mean and needn't be a level. Weight in a distant band can pull a mark far out, and the centre too.", "The shares of the highest filled and the lowest empty state are means over any states that are degenerate with them. Those within 0.3 eV can differ, since a flatter band nearby can outweigh that state.", "These states are calculated without spin–orbit coupling, which would split In 5p and Rb 4p."], "caution": "Some of these results are doubtful; see the notes after them.", "values": {"filled_shells": {"Rb 4p": {"electrons_per_atom": 6.0, "centre_eV": -12.19, "lower_mark_eV": -12.4, "upper_mark_eV": -11.8}, "Ag 4d": {"electrons_per_atom": 9.9, "centre_eV": -4.05, "lower_mark_eV": -4.6, "upper_mark_eV": -2.9}, "In 5s": {"electrons_per_atom": 1.0, "centre_eV": -6.03, "lower_mark_eV": -11.2, "upper_mark_eV": -3.3}, "In 5p": {"electrons_per_atom": 1.8, "centre_eV": null, "lower_mark_eV": null, "upper_mark_eV": -1.5}, "As 4s": {"electrons_per_atom": 1.7, "centre_eV": -10.07, "lower_mark_eV": -11.6, "upper_mark_eV": -5.8}, "As 4p": {"electrons_per_atom": 4.2, "centre_eV": -2.02, "lower_mark_eV": -4.9, "upper_mark_eV": -0.5}}, "shares_within_0.3_eV_of_the_valence_band_top_percent": {"As 4p": 85, "Ag 4d": 8, "In 5p": 2, "the rest": 5}, "shares_within_0.3_eV_of_the_conduction_band_bottom_percent": {"As 4s": 23, "As 4p": 19, "In 5s": 6, "Ag 4d": 1, "the rest": 52}, "shares_of_the_highest_filled_state_percent": {"As 4p": 86, "Ag 4d": 9, "In 5p": 3, "the rest": 2}, "shares_of_the_lowest_empty_state_percent": {"As 4s": 28, "As 4p": 9, "In 5s": 4, "the rest": 59}}, "structure": {"cell": {"a": 6.463, "b": 16.159, "c": 6.551}, "sites": [["Rb", "8j", 0.2286, 0.1742, 0], ["Ag", "4a", 0, 0, 0.25], ["In", "4b", 0.5, 0, 0.25], ["As", "8j", 0.2329, 0.4029, 0]], "relaxed_in": "r²SCAN+rVV10", "starting_structure": "a calculated one from the Alexandria database"}, "ground_state": {"method": "r²SCAN+rVV10", "program": "our DFT code", "energy_above_hull_meV_per_atom": 28, "magnetic_order": "none"}, "notes_on_the_results": {"notes": ["Part of In 5p lies far down, among the s bands, which pull its lower mark down to −10.9 eV, and can pull its centre too, which comes out at −4.80 eV, so neither is given as a value.", "The highest energy at which Rb 4p holds most of the states is −11.98 eV, and the next band begins 0.65 eV above that.", "The rest of the states lies in shells that aren't named, such as most elements' outer s, or in no orbital, as between the atoms. At the conduction-band bottom it is so large that the named shells are a poor description. Most metals' empty p shells aren't projected on, so their neighbours' counts and shares take in part of that weight.", "The remaining notes are on the crystal's structure and ground state.", "At its size, the gap in r²SCAN+rVV10 is typically 20 to 40% too narrow, by our tests, and can be under half the real one."]}, "run_times": {"this_property": ["Our DFT code, r²SCAN+rVV10 single point with density of states (12 atoms, 5×5×5 k-mesh, 9×9×9 k-mesh for the density of states): 44 s on 16 vCPUs (Intel Xeon)."]}}